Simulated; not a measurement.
{"formula": "CuScO2", "space_group": "P6_3/mmc", "property": "infrared spectrum", "method": {"name": "r²SCAN, from the harmonic vibrations at Γ and the Born charges", "program": "dft", "known_error": "In our tests of r²SCAN on 200 measured infrared and Raman lines of 41 crystals, half of the frequencies were within 1.6% and nine in ten within 7%, soft ones worst, but no intensity was compared with a measurement."}, "notes": ["By symmetry, the optical modes are A1g + E1g + 2E2g, seen in Raman spectra alone; 2A2u + 2E1u, seen in infrared spectra alone; and 2B1g + 2B2u + 2E2u, seen in neither.", "The lines are at their harmonic, transverse frequencies. Stability away from Γ wasn't calculated. Only some are described one by one, mostly the strongest. Intensities are areas, averaged over directions and for a mole of the formula as it's written. A relative one has the largest as 100, and is null where symmetry forbids the line. Brackets give the direction of the field that is absorbed. Only the main shares of the kinetic energy are given. A line with no motion named may still stretch bonds.", "The remaining notes are on the crystal's structure and ground state.", "r²SCAN binds monovalent Cu in oxides too weakly against divalent Cu and the metal, by about 0.1 eV for each Cu atom in our test against measurement. So it makes Cu₂O unstable against CuO and Cu, though the real one is stable.", "r²SCAN puts Cu's and Ag's filled d levels too high, so such a compound's gap is typically 0.8 to 1.5 eV too narrow, and can close."], "values": {"infrared_active_lines": 4, "strongest_line_cm-1": 355, "its_intensity_km_per_mol": 2089, "total_intensity_km_per_mol": 3016, "highest_polar_longitudinal_frequency_cm-1": 747, "lines": [{"frequency_cm-1": 52, "symmetry": "E2u", "relative_intensity": null, "raman_active": false, "kinetic_energy": "Sc 61%, O 39%"}, {"frequency_cm-1": 344, "symmetry": "A2u (∥ c)", "relative_intensity": 7, "raman_active": false, "kinetic_energy": "Sc 64%, Cu 35%"}, {"frequency_cm-1": 355, "symmetry": "E1u (⊥ c)", "relative_intensity": 100, "raman_active": false, "kinetic_energy": "O 68%, Sc 31%", "motion": "bends CuO₂ groups"}, {"frequency_cm-1": 629, "symmetry": "A2u (∥ c)", "relative_intensity": 36, "raman_active": false, "kinetic_energy": "O 76%, Cu 20%", "motion": "stretches Cu–O antisymmetrically"}, {"frequency_cm-1": 745, "symmetry": "B1g", "relative_intensity": null, "raman_active": false, "kinetic_energy": "O 86%", "motion": "stretches Cu–O antisymmetrically"}], "all_absorbing_lines_cm-1": [139, 344, 355, 629], "their_relative_intensities": [1, 7, 100, 36]}, "structure": {"cell": {"a": 3.216, "c": 11.351}, "sites": [["Cu", "2c", "1/3", "2/3", 0.25], ["Sc", "2a", 0, 0, 0], ["O", "4f", "1/3", "2/3", 0.0895]], "relaxed_in": "r²SCAN", "starting_structure": "a measured one from the Crystallography Open Database"}, "ground_state": {"method": "r²SCAN", "program": "dft", "energy_above_hull_meV_per_atom": 12, "magnetic_order": "none"}, "notes_on_the_results": {"notes": ["The Born charges, as means over directions and each element's atoms, are 0.65 for Cu, 3.97 for Sc and −2.31 for O."]}, "run_times": {"this_property": ["r²SCAN DFPT Γ-point phonons, permittivity and Born charges with their ground state (8 atoms, 243 k-points, 400-point k-mesh for the field's response in a reduced basis): 2.1 min on 16 vCPUs (AMD EPYC)."]}}